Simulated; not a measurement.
{"formula": "V5Mn", "space_group": "Imma", "property": "magnetic ground state among collinear orders", "method": {"name": "r²SCAN", "program": "dft", "known_error": "On metals of V to Ni other than oxides and halides in our tests, it told rightly whether a magnet has a net moment or is an antiferromagnet in 82 of 96, made strong magnets' net moments 14% too large on average, and gave moments to 13 of 22 that have no magnetic order. Its competing phases and elements may have used any of our builds. Put on one zero, their energies agreed within 0.13 meV per atom in nine of ten, but about one magnetic run in fifty ended in another state."}, "notes": ["The moments are spins alone, and a site's is that within a sphere whose radius is about 0.4 of its atom's shortest bond.", "A label such as V1 counts that element's sites, in the structure's order.", "Plain r²SCAN's moments in the antiferromagnetic metals that we tested were about right where the measured ones are large, but 1 to 2 μB too high where those are about 2 μB or less. Plain r²SCAN also gives moments, small or large, to many metals that have no magnetic order."], "caution": "Some of these results are doubtful; see the notes after them.", "values": {"magnetic_order": "antiferromagnetic", "kind_of_order_is_decided_in_this_method": false, "net_moment_μB_per_formula_unit": 0.0, "site_moments_μB": {"V1": [0.31, -0.31], "V2": [0.22, -0.22], "V3": [1.24, -1.24], "V4": [0.7, -0.7], "V5": [0.77, -0.77], "Mn": [2.12, -2.12]}, "list_of_orders": [{"order": "the ground state's order (spins opposed in all of the Mn–V4 pairs at 2.53 Å, none of the V5–V5 pairs at 2.62 Å and all of the V4–V4 pairs at 3.05 Å)", "energy_meV_per_magnetic_atom": -2.0}, {"order": "spins opposed in all of the Mn–V4 pairs at 2.53 Å, none of the V5–V5 pairs at 2.62 Å and none of the V4–V4 pairs at 3.05 Å", "energy_meV_per_magnetic_atom": 0}, {"order": "spins opposed in all of the Mn–V4 pairs at 2.53 Å, all of the V5–V5 pairs at 2.62 Å and all of the V4–V4 pairs at 3.05 Å (0.4 to 1.1 μB on V)", "energy_meV_per_magnetic_atom": 4.3}]}, "structure": {"cell": {"a": 2.964, "b": 4.193, "c": 25.143}, "sites": [["V", "4e", 0, 0.25, 0.0407], ["V", "4e", 0, 0.25, 0.2096], ["V", "4e", 0, 0.25, 0.3749], ["V", "4e", 0, 0.25, 0.5422], ["V", "4e", 0, 0.25, 0.7078], ["Mn", "4e", 0, 0.25, 0.8751]], "relaxed_in": "r²SCAN", "starting_structure": "a calculated one from the Alexandria database"}, "ground_state": {"method": "r²SCAN", "program": "dft", "energy_above_hull_meV_per_atom": 13}, "notes_on_the_results": {"notes": ["By their coarse meshes of k-points, the list's energies can be several meV off.", "The magnetic order is undecided, since the lowest states are too close to rank with confidence. One of them has a net moment of 1.2 μB per formula unit, and the values are for another. Spins are opposed in all of the Mn–V4 pairs at 2.55 Å and in all of the Mn–V5 pairs at 2.56 Å.", "This is the lowest state found from 65 collinear starts. The list's distances and energies, per magnetic atom, are from rougher runs with fewer k-points, on the structure relaxed from parallel spins. With the two compared states relaxed and with the full k-points, this state lies 3.9 meV per magnetic atom below the state that parallel spins led to. Some spins of a parallel start turned over by themselves, so there is no relaxed parallel state to compare with. The list leaves out further states, from +7.1 up. The atoms that count as magnetic here are 3/5 of the V and all of the Mn."]}}